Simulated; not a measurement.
{"formula": "KW3Cl9", "space_group": "P-31m", "property": "a calculation that gave no result", "of": {"calculation": "magnetocrystalline anisotropy", "settings": {"functional": "r2SCAN", "self-consistent": false}}, "method": {"name": "magnetocrystalline anisotropy, for the crystal as relaxed in r²SCAN+U (U = 3 eV on W)", "program": "dft"}, "notes": ["The remaining notes are on the crystal's structure and ground state.", "The gap in r²SCAN+U may be too narrow, but a U on Mo or W can also open a gap in a crystal that is really a metal.", "The magnetic orders were compared without spin–orbit coupling, which is strong on W, and can change which is lowest.", "r²SCAN+U can choose the wrong magnetic order, or give one to a crystal that really has none."], "caution": "The crystal's structure or ground state is in some doubt; see the notes after the results.", "structure": {"cell": {"a": 9.466, "c": 8.687}, "sites": [["K", "2c", "1/3", "2/3", 0], ["W", "6k", 0.1908, 0, 0.3531], ["Cl", "6j", 0.2091, 0.7909, 0.5], ["Cl", "6k", 0.2091, 0, 0.8229], ["Cl", "6k", 0.4004, 0, 0.191]], "relaxed_in": "r²SCAN+U (U = 3 eV on W)", "starting_structure": "a measured one from the Crystallography Open Database"}, "ground_state": {"method": "r²SCAN+U", "program": "dft", "energy_above_hull_meV_per_atom": 140, "magnetic_order": "antiferromagnetic"}, "notes_on_the_results": {"notes": ["The anisotropy is not settled, since second variation couldn't be solved, and self-consistent runs alone aren't made for an order of so low a symmetry. The finest k-mesh has 27 points, with a smearing of 0.05 eV.", "The remaining notes are on the crystal's structure and ground state.", "Its volume ends 6% larger than in the measured structure from which it began, which is beyond the usual error.", "An estimate puts this formula's other structure higher. It rests on a stored DFT result in the DFT code's r²SCAN+U.", "The lowest calculated mixture of competing phases rests on the fitted energy of W, with which that metal's compounds are usually off by 0.1 eV for each of its atoms, and seldom by over 0.3. Alloys and other metal-rich compounds of W are left out in r²SCAN+U, and one of them might lower the mixture.", "In its magnetic order, a distortion shifts atoms by up to 0.09 Å, which is averaged out in the structure that is given.", "A U works against bonds between atoms of Mo or W, and favours moments in their place: in our tests with r²SCAN, it removed the pairs of MoO₂'s measured structure, and took the real La₂Mo₂O₇ from 9 to 67 meV per atom above the hull. Here such atoms have moments and lie near enough to bond, so those moments, the structure and any gap may be false, and the crystal may seem more stable than it is."]}, "run_times": {"this_calculation": ["r²SCAN single point with force-theorem magnetic anisotropy, stopped by an error (26 atoms, 3×3×3 k-mesh, spin-polarised): 4.9 min on 16 vCPUs (AMD EPYC).", "r²SCAN single point (26 atoms, 3×3×3 k-mesh, spin-polarised): 97 s on 16 vCPUs (AMD EPYC).", "pymatgen, Ewald sums of magnetic dipoles: 1 s on 4 vCPUs (AMD EPYC).", "Together these used 1.7 vCPU-hours."]}}